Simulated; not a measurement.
{"formula": "Sc2Mg2Au3", "space_group": "R-3m", "property": "electric field gradients and quadrupole couplings", "method": {"name": "r²SCAN", "program": "dft", "known_error": "These runs use's own PAW data, which differ from the ground state's."}, "notes": ["The gradients are for atoms at rest. Vzz is the tensor's principal value of largest size. A coupling is the size of eQVzz/h, for the isotope's tabulated quadrupole moment Q (Stone, IAEA, INDC(NDS)-0833, 2021). A site's number counts its element's sites in the structure's order.", "Spin–orbit coupling is left out, which can move the gradients at and beside Au. In our tests it moved some heavy elements' by next to nothing, and Bi's in Bi₂Se₃ by over half."], "caution": "Some of these results are doubtful; see the notes after them.", "values": {"sites": {"Sc": {"Vzz_1e21_V_per_m2": -2.36, "asymmetry": 0.0, "isotope": "45Sc", "quadrupole_coupling_size_MHz": 12.5, "highest_NQR_line_MHz": 2.69}, "Mg": {"Vzz_1e21_V_per_m2": 0.95, "asymmetry": 0.0, "isotope": "25Mg", "quadrupole_coupling_size_MHz": 4.56, "highest_NQR_line_MHz": 1.37}, "Au1": {"Vzz_1e21_V_per_m2": -0.05, "asymmetry": 0.0, "Vzz_axis": "along c (towards a neighbouring Sc)", "isotope": "197Au", "quadrupole_coupling_size_MHz": 0.678, "highest_NQR_line_MHz": 0.339}, "Au2": {"Vzz_1e21_V_per_m2": -5.11, "asymmetry": 0.0, "Vzz_axis": "along c (along its bonds to Mg and Sc)", "isotope": "197Au", "quadrupole_coupling_size_MHz": 67.6, "highest_NQR_line_MHz": 33.8}}}, "structure": {"cell": {"a": 4.604, "c": 23.401}, "sites": [["Sc", "6c", 0, 0, 0.1232], ["Mg", "6c", 0, 0, 0.3718], ["Au", "3a", 0, 0, 0], ["Au", "6c", 0, 0, 0.2434]], "relaxed_in": "r²SCAN", "starting_structure": "a calculated one from the Alexandria database"}, "ground_state": {"method": "r²SCAN", "program": "dft", "energy_above_hull_meV_per_atom": 94, "magnetic_order": "none"}, "notes_on_the_results": {"notes": ["At Au1, a coarser mesh of k-points changes the gradient by 20%.", "By Löwdin's projections in the DFT code, Au1's d orbitals hold 9.76 electrons, and dxy + dx²−y² − (dxz + dyz)/2 − dz² is +0.05, with z along the axis of Vzz; Au2's d orbitals hold 9.64 electrons, and dxy + dx²−y² − (dxz + dyz)/2 − dz² is 0.00, with z along the axis of Vzz. These counts move charge from anions to cations, so they compare only between sites with like neighbours, and to about 0.03 electron. A positive imbalance makes Vzz more positive, but uneven p orbitals, which aren't counted, often outweigh it.", "The gradient at Au1 and Au2 is less sure than the known error says. Those of linear gold(I) were 11 to 38% too small, and those of square-planar gold(III) up to 1.9 mm/s off, most of all where the measured one is near zero.", "At Sc and Mg, a coarser mesh of k-points may change the gradient by up to a quarter, or by 0.04 × 10²¹ V/m² where it is small."]}, "run_times": {"this_property": ["r²SCAN single point with electric field gradients (7 atoms, 2,916 k-points): 1.8 min on 4 vCPUs (Intel Xeon).", "r²SCAN single point with electric field gradients on a coarser k-mesh as a check (7 atoms, 1,372 k-points): 69 s on 4 vCPUs (Intel Xeon).", "r²SCAN single point (7 atoms, 784 k-points): 30 s on 4 vCPUs (Intel Xeon).", "Together these used 14 vCPU-minutes."]}}